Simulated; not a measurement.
{"formula": "Cu2PdO4", "space_group": "C2/m", "property": "electric field gradients and quadrupole couplings", "method": {"name": "r²SCAN+U (U = 3 eV on Cu)", "program": "dft", "known_error": "In our tests on 74 crystals, none a known magnet or with a U, 83 quadrupole couplings lay typically 10% from the measured ones, but small ones can be far off, and in four salts with nearly degenerate d orbitals Fe's Mössbauer splittings were mostly 1.6 to 3 times too large."}, "notes": ["The gradients are for atoms at rest. Vzz is the tensor's principal value of largest size. A coupling is the size of eQVzz/h, for the isotope's tabulated quadrupole moment Q (Stone, IAEA, INDC(NDS)-0833, 2021). A site's number counts its element's sites in the structure's order.", "The gradients are those of the magnetic state, whose order, uneven filling of the orbitals or slight distortion can give a site a gradient or an asymmetry that the structure's symmetry forbids. Where it makes a site's atoms differ, the largest is given. An NQR line leaves out the hyperfine field of that order, which would split it.", "The remaining notes are on the crystal's structure and ground state.", "In our tests on ten oxides and oxychlorides of divalent Cu, the gap in r²SCAN with a U missed measured ones by 0.4 eV on average, and was from 1.0 too narrow to 0.4 too wide.", "r²SCAN+U can choose the wrong magnetic order, or give one to a crystal that really has none.", "Where Cu is beyond divalent, the gap and the moments can be false: r²SCAN with a U gave both to LaCuO₃, whose films are paramagnetic metals (Wang et al., arXiv:2504.07369, 2025)."], "caution": "The crystal's structure or ground state is in some doubt; see the notes after the results.", "values": {"sites": {"Cu": {"Vzz_1e21_V_per_m2": 17.1, "asymmetry": 0.18, "Vzz_axis": "towards a neighbouring O", "isotope": "63Cu", "quadrupole_coupling_size_MHz": 90.7, "highest_NQR_line_MHz": 45.6}, "Pd": {"Vzz_1e21_V_per_m2": null}, "O1": {"Vzz_1e21_V_per_m2": 9.76, "asymmetry": 0.37, "isotope": "17O", "quadrupole_coupling_size_MHz": 6.04, "highest_NQR_line_MHz": 1.77}, "O2": {"Vzz_1e21_V_per_m2": -12.1, "asymmetry": 0.34, "isotope": "17O", "quadrupole_coupling_size_MHz": 7.47, "highest_NQR_line_MHz": 2.19}}}, "structure": {"cell": {"a": 10.438, "b": 3.191, "c": 4.913, "beta": 112.81}, "sites": [["Cu", "4i", 0.302, 0, 0.3249], ["Pd", "2a", 0, 0, 0], ["O", "4i", 0.1392, 0, 0.4164], ["O", "4i", 0.3933, 0, 0.065]], "relaxed_in": "r²SCAN+U (U = 3 eV on Cu)", "starting_structure": "a calculated one from the Alexandria database"}, "ground_state": {"method": "r²SCAN+U", "program": "dft", "energy_above_hull_meV_per_atom": 104, "magnetic_order": "antiferromagnetic"}, "notes_on_the_results": {"notes": ["In 10²¹ V/m², Vzz comes out as −8.28 (asymmetry 0.19) at Pd. That isn't given as a value, since it's what is left of large parts that cancel, on which our codes have disagreed.", "By Löwdin's projections, Cu's d orbitals hold 9.28 electrons, and dxy + dx²−y² − (dxz + dyz)/2 − dz² is +0.59, with z along the axis of Vzz. These counts move charge from anions to cations, so they compare only between sites with like neighbours, and to about 0.03 electron. A positive imbalance makes Vzz more positive, but uneven p orbitals, which aren't counted, often outweigh it.", "The remaining notes are on the crystal's structure and ground state.", "The electrons with a U may settle in several states, and this is the lowest that a search found in this cell."]}, "run_times": {"this_property": ["r²SCAN+U single point with electric field gradients (14 atoms, 648 k-points, spin-polarised): 42 s on 16 vCPUs (AMD EPYC).", "r²SCAN+U single point (14 atoms, 648 k-points, spin-polarised): 45 s on 16 vCPUs (AMD EPYC).", "Together these used 23 vCPU-minutes."]}}